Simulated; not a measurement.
{"defect": "Si in place of Al", "place": "3.1 Å from the electrode's outer plane at interface 1, in the amorphous Al₂O₃", "stack": "amorphous Al₂O₃ between Mo(110) electrodes", "series": ["Si in place of the oxide's cation, in a stack of amorphous Al₂O₃ between Mo(110) electrodes, by its depth", "Impurities in place of the oxide's cation at interface 1, in a stack of amorphous Al₂O₃ between Mo(110) electrodes, by the element", "Si in place of the oxide's cation at the interface, for amorphous Al₂O₃ between electrodes, by the electrode"], "model": "The clean cell has 245 atoms and an area of 112 Å², with sides of 10.3 and 10.9 Å. It repeats the electrode and the oxide with no vacuum, so it's a shorted capacitor with two interfaces, whose outer planes of metal are 18.4 Å apart. The electrode is 5 atomic planes of bcc Mo(110). It has r²SCAN's lattice. The oxide has its exact formula, with no further oxygen for the electrode. So thin a glass lies partly in layers along the electrodes. The learned potential PET-MAD melted the oxide and cooled it over 19 ps to its bulk's density, with springs that kept the electrode whole and the layers from mixing. r²SCAN took the lowest of 3 such stacks, moved oxygen between its faces and its middle to let out a frozen charge, tried 56 local disturbances on it (none of the last round lowered it by over 0.06 eV), and relaxed its atoms and period. It is one model, and a real interface has many structures. A barrier comes from a straight line through the oxide's inner potentials, extended towards the metal, though in a glass they can bend. ", "method": "Plane-wave PAW DFT, with waves that fade out about a cutoff of 510 eV and end at 561, a shifted 2×2×1 k-mesh and 0.2 eV of Gaussian smearing, extrapolated to none. The meta-GGA r²SCAN relaxed all the atoms. The screened hybrid HSE06, the meta-GGA LAK and the GGA PBEsol are single points on its structures. Each functional's last run had a search for lower electronic states, and a free spin unless a note says otherwise. A hybrid gives the oxide the widest gap of these, and is the least suited to the metal. The learned potential PET-MAD relaxed 16 starts at this site. r²SCAN relaxed 2 of the resulting forms. Before r²SCAN's lowest form was chosen, another learned potential relaxed 64 distortions of the best so far, and r²SCAN relaxed 3 of the new forms that it gave. The lattice is the clean stack's. Every formation energy includes r²SCAN's step to a 4×4×1 mesh, which is −0.01 eV. The oxide's band edges are its bulk's in the same functional, lined up by the potential at its inner atoms. A glass's lie in the tails of its bands. The cell is neutral, so any charge on the defect comes from the electrodes, whose Fermi level sets it. Every value is for this cell's 8.9 × 10¹³ defects per cm², with no correction to a lone defect. Inside the oxide that density favours smaller charges, lowers a positive defect's levels and raises a negative one's. No value has vibrations or temperature.", "known_errors": "Against 10 measured barriers for electrons, in stacks with stoichiometric interfaces, HSE06 was 1.34 eV off on average (42% of their size), mostly too low. That failed our check, as it did no better between like cases than predicting no change. Against 8 measured barriers for electrons, in stacks with oxidised interfaces, HSE06 was 0.80 eV off on average (25% of their size), mostly too low. That failed our check, as it did no better between like cases than predicting no change. A defect's shift of the barrier had the measured sign in 9 of 9 cases in HSE06, as a median over sites, though 7 of those medians were under 0.1 eV. No formation energy or size of a shift was checked. Where this model's barriers differ from a real gate's, a defect inside the oxide can take another charge there, and its energy differs by about its charge times that. In r²SCAN, doubling the cell's area (at one k-point) lowered the formation energies of charged defects inside the oxide by 0.07 to 0.21 eV in HfO₂ (four cases, averaging 3.5% of their mean size) and by 0.4 to 0.5 eV in SiO₂ (three, 23%). It moved two in amorphous Al₂O₃ by −0.1 and +0.7 eV, the second of which had rebuilt the small cell's glass, and two at an interface by up to 0.06 eV. A harder search, from other random starts, agreed within 0.02 eV in 22 of 23 sampled cases, and lowered one O vacancy in a glass by 1.4 eV (23%). Both used only PET-MAD. Further starts from another learned potential lowered 5 of 50 cases by over 0.1 eV, by a median of 0.4 eV (19%) and up to 4.8, and the method says whether this case had those. No search annealed, so a lower form can still be missed, above all in a glass.", "conventions": "A formation energy exchanges atoms with Si and fcc Al. A solid element has its r²SCAN structure and no spin, and a hybrid's energy for a metal is a doubtful zero. Edges and peaks count from the Fermi level, and the near atoms' places from the defect, with z rising through the oxide from interface 1 to 2. The barrier runs from the Fermi level to the oxide's conduction edge. The bands' shift fades towards a far electrode because the two are shorted. The barrier's shift follows that of the bands back to the nearer interface, and a positive one raises the electrode's effective work function. A peak is one in the density of Kohn–Sham states on the oxide's atoms near the defect, between −5 and +2.8 eV, and isn't a charge transition level. An orbital of both spins that lay wholly on those atoms would count as two states.", "the_site_in_the_clean_stack_in_r²SCAN": [{"atom": "Al180", "bonds_angstrom": ["O 1.72", "O 1.76", "O 1.77", "O 1.79"], "bader_charge": 2.58}], "formation_energy_eV": {"HSE06": 1.41, "LAK": 1.56, "r²SCAN": 1.54, "PBEsol": 1.37}, "electron_barrier_of_the_clean_interface_eV": {"HSE06": 1.88, "LAK": 1.63, "r²SCAN": 1.53, "PBEsol": 1.1}, "shift_of_that_barrier_eV": {"HSE06": -0.33, "LAK": -0.32, "r²SCAN": -0.31, "PBEsol": -0.29}, "agreement_of_the_functionals": {"formation_energy": "the same sign in all, with a spread of 0.19 eV, or 13% of its mean size", "shift_of_the_barrier": "the same sign in all, with a spread of 0.04 eV, or 13% of its mean size"}, "relaxed_structure": {"r²SCAN": {"bonds_angstrom": {"Si246": {"O103": 1.61, "O84": 1.62, "O115": 1.66, "O189": 1.67}}, "largest_move_of_a_host_atom_angstrom": {"within 5 Å": 0.22, "beyond": 0.17}, "near_atoms_angstrom": {"Si246": [0.0, 0.0, 0.0], "O103": [0.75, -1.42, 0.01], "O84": [0.12, 0.6, -1.5], "O115": [-1.55, 0.12, 0.58], "O189": [0.66, 0.72, 1.36], "Al153": [-1.02, 0.88, 2.28], "O110": [-1.48, -2.45, -0.88], "Al125": [-0.13, -3.12, 0.06], "Al199": [2.34, -2.02, -0.79], "Al143": [2.2, 0.29, 2.33], "Mo73": [1.11, -0.66, -3.11], "Al238": [-3.36, -0.31, 0.2], "O133": [2.94, 1.5, -0.72], "Mo74": [-1.62, 0.19, -3.05], "O169": [-3.12, -0.41, -1.66], "O83": [-1.56, -0.36, 3.33], "O217": [0.37, -3.22, 1.81]}}}, "other_minima_without_the_electronic_search": {"r²SCAN": [{"eV_higher": 0.09, "bonded_to": "four O"}, {"eV_higher": 0.85, "bonded_to": "four O"}, {"eV_higher": 0.9, "bonded_to": "four O"}]}, "electrons": {"HSE06": {"oxide_edges_nearest_the_defect_in_the_clean_stack_eV": {"valence": -3.57, "conduction": 1.86}, "those_edges_as_the_layer_of_defects_shifts_them_eV": {"valence": -3.74, "conduction": 1.69}, "peaks_that_it_adds_in_that_gap": "none found", "bader_electrons_gained_by_the_electrode": 0.37, "bader_charges": {"Si246": 3.3, "O103": -1.73, "O84": -1.54, "O115": -1.71, "O189": -1.71}, "their_changes_from_the_clean_stack": {"O103": 0.0, "O84": -0.09, "O115": 0.01, "O189": 0.01}, "spin_on_the_near_atoms_muB": 0.0, "shift_of_the_oxide's_bands_eV_by_distance_from_that_interface": {"4 Å": -0.18, "7 Å": -0.21, "10 Å": -0.16, "12 Å": -0.1, "15 Å": -0.05}}, "LAK": {"oxide_edges_nearest_the_defect_in_the_clean_stack_eV": {"valence": -2.87, "conduction": 1.61}, "those_edges_as_the_layer_of_defects_shifts_them_eV": {"valence": -3.03, "conduction": 1.45}, "peaks_that_it_adds_in_that_gap": "none found", "bader_electrons_gained_by_the_electrode": 0.39, "bader_charges": {"Si246": 3.35, "O103": -1.74, "O84": -1.56, "O115": -1.72, "O189": -1.73}, "their_changes_from_the_clean_stack": {"O103": 0.0, "O84": -0.09, "O115": 0.0, "O189": 0.01}, "spin_on_the_near_atoms_muB": 0.0, "shift_of_the_oxide's_bands_eV_by_distance_from_that_interface": {"4 Å": -0.17, "7 Å": -0.2, "10 Å": -0.15, "12 Å": -0.1, "15 Å": -0.05}}, "r²SCAN": {"oxide_edges_nearest_the_defect_in_the_clean_stack_eV": {"valence": -2.85, "conduction": 1.52}, "those_edges_as_the_layer_of_defects_shifts_them_eV": {"valence": -3.01, "conduction": 1.36}, "peaks_that_it_adds_in_that_gap": "none found", "bader_electrons_gained_by_the_electrode": 0.37, "bader_charges": {"Si246": 3.32, "O103": -1.73, "O84": -1.53, "O115": -1.71, "O189": -1.72}, "their_changes_from_the_clean_stack": {"O103": 0.0, "O84": -0.09, "O115": 0.01, "O189": 0.01}, "spin_on_the_near_atoms_muB": 0.0, "shift_of_the_oxide's_bands_eV_by_distance_from_that_interface": {"4 Å": -0.17, "7 Å": -0.2, "10 Å": -0.15, "12 Å": -0.1, "15 Å": -0.05}}, "PBEsol": {"oxide_edges_nearest_the_defect_in_the_clean_stack_eV": {"valence": -2.53, "conduction": 1.09}, "those_edges_as_the_layer_of_defects_shifts_them_eV": {"valence": -2.67, "conduction": 0.95}, "peaks_that_it_adds_in_that_gap": "none found", "bader_electrons_gained_by_the_electrode": 0.34, "bader_charges": {"Si246": 3.22, "O103": -1.7, "O84": -1.47, "O115": -1.67, "O189": -1.68}, "their_changes_from_the_clean_stack": {"O103": 0.0, "O84": -0.09, "O115": 0.01, "O189": 0.01}, "spin_on_the_near_atoms_muB": 0.0, "shift_of_the_oxide's_bands_eV_by_distance_from_that_interface": {"4 Å": -0.15, "7 Å": -0.18, "10 Å": -0.14, "12 Å": -0.09, "15 Å": -0.04}}}, "run_times": ["search of the defect's forms with the learned potential PET-MAD (245 atoms): 235 s on 16 vCPUs (Intel Xeon).", "relaxation with r²SCAN, 6 runs (245 atoms): 64 to 827 s each on 16 vCPUs (AMD EPYC, Intel Xeon, Intel Xeon 6975P-C).", "single point with r²SCAN, 4 runs (245 atoms): 315 to 5,387 s each on 16 vCPUs (AMD EPYC, Intel Xeon).", "relaxations with a learned potential, and not DFT (245 atoms): 7 s on one shared H100.", "single point with HSE06 (245 atoms): 140 s on one H200.", "single point with HSE06 (245 atoms): 178 s on one H100.", "single point with LAK, 2 runs (245 atoms): 856 to 1,892 s each on 16 vCPUs (AMD EPYC, Intel Xeon).", "single point with PBEsol, 2 runs (245 atoms): 399 to 1,228 s each on 16 vCPUs (AMD EPYC, AMD EPYC 9755)."]}